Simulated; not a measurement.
{"formula": "BiOI", "space_group": "P4/nmm", "property": "the gap's shift by zero-point motion and by warming, and its slope", "method": {"name": "the gap with temperature, starting from the crystal as relaxed in r²SCAN+rVV10", "program": "VASP 6.6.1; our DFT code; the learned potential PET-OMAD", "settings": {"functional": "r2SCAN"}, "run_in": "r²SCAN", "in_general": "Second-order perturbation theory (Allen, Heine and Cardona, non-adiabatic) shifts the ground state's band edges by PBEsol's or r²SCAN's harmonic phonons, corrected for long polar waves. Thermal expansion comes from a learned potential, which relaxes the crystal itself, and its effect from the ground state's method. Anharmonicity, spin–orbit coupling and excitons are omitted. PBE's zero-point shifts mostly lie within 25% of measured ones (Miglio and others, 2020), and slopes are usually too gentle. A run that names no functional takes r²SCAN where the tool allows that for the crystal, and otherwise PBEsol. In our tests on 15 crystals, r²SCAN's zero-point shifts were 40% over measured ones at the median. PBEsol's shifts are ABINIT's or Quantum ESPRESSO 7.5's, with our own pseudopotentials. r²SCAN's are VASP's, from displaced supercells. Our scripts join the sums and work out α, the expansion, supercells' force constants and, outside ABINIT, the longest waves."}, "structure": {"origin_choice": 2, "cell": {"a": 3.99, "c": 9.239}, "sites": [["Bi", "2c", 0.25, 0.25, 0.1319], ["O", "2a", 0.75, 0.25, 0], ["I", "2c", 0.25, 0.25, 0.6689]], "relaxed_in": "r²SCAN+rVV10", "starting_structure": "a measured one from the Crystallography Open Database"}, "values": {"zero-point_shift_of_the_gap_with_r²SCAN's_phonons_in_meV": null, "shift_of_the_gap_at_300_K_from_the_static_crystal's_with_r²SCAN's_phonons_in_meV": null, "change_of_the_gap_with_temperature_near_300_K_with_r²SCAN's_phonons_in_meV/K": null, "change_of_the_gap_with_temperature_near_300_K_at_a_fixed_lattice_with_r²SCAN's_phonons_in_meV/K": -0.596, "zero-point_shift_of_the_gap_at_a_fixed_lattice_with_r²SCAN's_phonons_in_meV": -154, "shift_of_the_gap_at_300_K_at_a_fixed_lattice_with_r²SCAN's_phonons_in_meV": -274, "band_gap_at_300_K_with_r²SCAN's_phonons_in_eV": null, "Fröhlich_coupling_α_of_the_more_strongly_coupled_carrier_with_r²SCAN's_phonons": 2.9}, "notes_on_the_results": {"notes": ["The gap with temperature, by the non-adiabatic theory of Allen, Heine and Cardona in VASP, with r²SCAN's electrons and harmonic phonons in the ground state's own cell. Between the ground state's band edges this calculation has a gap of 1.94 eV.", "At a fixed lattice, zero-point motion moves the valence edge (at a point near k = (0.42, 0, 0.5)) by +90 meV and the conduction edge (at Z) by −64, and so the gap by −154. At 300 K these are +196, −78 and −274 meV.", "For comparison, the long-range field of polar phonons alone would bind a hole by 75 meV (α = 2.9, with ⟨√m⟩² = 0.97 electron masses), and an electron by 52 meV (α = 2, with ⟨√m⟩² = 0.48 electron masses). That is Fröhlich's αħω, with ε∞ = 7.0, ε₀ = 53.3 and a mean polar phonon of 27 meV. The Born charges and ε∞ are by perturbation theory in our DFT code, with r²SCAN.", "The phonons' mean energy is 22 meV. The atoms' root mean square displacements along one axis at 0 and 300 K are, in pm: O 5.7 and 9.6; I 4.3 and 11.2; Bi 3.4 and 10.1.", "The thermal expansion is left out, since in the learned potential PET-OMAD, which relaxes the structure in place of DFT, some modes change so steeply with strain that the approximation fails by 300 K, as it does near a soft mode or in a very anharmonic crystal. Taken at face value it gives a mean linear coefficient of −10.0 × 10⁻⁶/K.", "Without the expansion there are no totals. At a fixed lattice, the gap changes by −0.596 meV/K near 300 K.", "The phonons were calculated in one supercell, of 96 atoms and with one wave vector for its electrons, and interpolated to a mesh of 24×24×8, with a correction for longer polar waves. Halving that mesh moves the shifts at 0 and 300 K by 27 and 1 meV, and the slope by 0.15 meV/K, so they are rough. The sum's broadening, of 20 meV, makes the polar phonons' part of the slope a tenth or two too steep. Spin–orbit coupling is left out, which with I and Bi can change an edge and its shift."]}, "run_times": {"this_calculation": ["Our DFT code, r²SCAN single point (6 atoms, 100 k-points): 7 s on 4 vCPUs (Intel Xeon).", "Our DFT code, r²SCAN DFPT permittivity and Born charges with their ground state (6 atoms, 100 k-points, further k-points of its own for the field's response): 31 s on 4 vCPUs (AMD EPYC).", "The learned potential PET-OMAD, relaxation, and quasi-harmonic phonons in supercells (6-atom unit cell): 57 s on 4 vCPUs (Intel Xeon).", "Our DFT code, r²SCAN+rVV10 single point with band energies, 4 runs (6 atoms, 64 k-points): from 6 s (bands at 1 k-point) to 6 s (bands at 20 k-points) on 4 vCPUs (Intel Xeon), summing to 24 s."]}}